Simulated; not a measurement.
{"formula": "Hf5Mn4Ir", "space_group": "P4/mmm", "property": "plasma frequency and Fermi velocity", "method": {"name": "r²SCAN", "program": "The DFT code and BoltzTraP2 26.3.1", "known_error": "In our tests on 28 metals, its plasma frequencies missed the measured ones by 13% in the median and were mostly too high, most of all in the magnets Fe and FeSn, at 1.7 and 2.6 times the measured."}, "notes": ["BoltzTraP2 interpolated the bands from 144 irreducible k-points. The sums over the Fermi surface are at 300 K, without spin–orbit coupling. The plasma frequency is Drude's, unscreened. All electrons are taken to have one mean free path λ, which isn't calculated. Correlations that make electrons heavier are left out.", "These are the figures of the magnetic order that is given, and can change much with that order.", "The remaining notes are on the crystal's structure and ground state.", "r²SCAN can give a metal moments that are too large, or that the real one lacks, and can choose the wrong order.", "r²SCAN's large moments on Mn made several metals' volumes over 5% too large in our tests."], "values": {"plasma_frequency_eV": 2.68, "rms_fermi_velocity_1e5_m_per_s": 2.51, "resistivity_times_mean_free_path_1e-16_ohm_m2": 18.7, "lowest_plasma_frequency_eV": 1.17, "highest_plasma_frequency_eV": 3.17, "resistivity_times_mean_free_path_along_best_axis_1e-16_ohm_m2": 13.4, "resistivity_times_mean_free_path_along_worst_axis_1e-16_ohm_m2": 89.9}, "structure": {"cell": {"a": 3.195, "c": 16.252}, "sites": [["Hf", "1a", 0, 0, 0], ["Hf", "2g", 0, 0, 0.2095], ["Hf", "2g", 0, 0, 0.3964], ["Mn", "2h", 0.5, 0.5, 0.1025], ["Mn", "2h", 0.5, 0.5, 0.3028], ["Ir", "1d", 0.5, 0.5, 0.5]], "relaxed_in": "r²SCAN", "starting_structure": "a calculated one from the Alexandria database"}, "ground_state": {"method": "r²SCAN", "program": "dft", "energy_above_hull_meV_per_atom": 120, "magnetic_order": "antiferromagnetic"}, "notes_on_the_results": {"notes": ["The plasma frequency is 3.17 eV in the ab plane and 1.17 along c, with a root mean square of 2.68. On their own k-mesh, these sums have 0.72 states per eV and atom at the Fermi level.", "The resistivity times λ is 13.4 × 10⁻¹⁶ Ω m² in the ab plane and 89.9 along c, with a harmonic mean of 18.7."]}, "run_times": {"this_property": ["r²SCAN single point with band energies, 3 runs (10 atoms, 512 k-points, spin-polarised): from 21 s (bands at 57 k-points) to 77 s (bands at 320 k-points) on 16 vCPUs (AMD EPYC), summing to 2.2 min.", "BoltzTraP2, band interpolation and Boltzmann transport, 2 runs (10 atoms, 22 bands): 5 s (57 irreducible k-points) and 5 s (144 irreducible k-points) on 4 vCPUs (AMD EPYC).", "Together these used 36 vCPU-minutes."]}}